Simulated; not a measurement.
{"material": "amorphous Hf₀.₈B₀.₂O₁.₃₈N₀.₃₅ on GaN", "family": "amorphous insulators on GaN and silicon carbide", "design": {"channel": "GaN", "host": "Hf", "guest": "B", "share": 0.2, "nitrogen": 0.2}, "what": "one periodic stack of amorphous Hf₀.₈B₀.₂O₁.₃₈N₀.₃₅ and GaN(0001), with two interfaces", "formula": "Ga120Hf33B8H18N136O63", "method": "Quenched from the melt with the learned potential PET-MAD, and partly relaxed in r²SCAN with the channel's inner planes held. The barriers use this stack's line-up, HSE06 edges for the channel, and dielectric-dependent PBE0 edges for the vibrating glass. The channel is two mirrored halves, whose backs are capped with hydrogen and face each other across a gap.", "check_against_measurements": {"summary": "Barriers for holes were compared with 18 photoemission values from three groups, mostly of simple oxides on GaN. A change of insulator within one group's values was 0.63 eV off, against 1.03 eV for predicting no change, but among the metal oxides alone it was hardly better than predicting no change. Barriers for electrons failed the same check (1.6 eV off, no better than no change), and oxynitrides, the interface's own dipole and the other properties are unchecked.", "properties": {"barrier for holes": {"bar": "missed, with an error in a change of 0.63 eV, where 0.5 was allowed and predicting no change gives 1.03", "least_change_taken_as_resolved": "0.65 eV"}}, "failed": {"barrier for electrons": "an error in a change of 1.63 eV, against a bar of 0.50 and 1.60 for predicting no change"}}, "known_limit": "Against 12 measured cases on GaN and SiC, ten of this method's conduction edges were within about 0.8 eV, as often high as low. MgO's was about 3 eV too low, and that of an oxide of Al and Ti 1.5 eV too high. So a change in the barrier for electrons between insulators was no better than predicting none.", "caveats": ["By our own rule, a cell is partly crystallised if its cations' strongest Bragg peak is over half a perfect crystal's. Glassy ones have 0.15 to 0.4 of it, and some lie between.", "The hybrid's gaps of these glasses can miss those of real films by about 2 eV either way. Silica's is 9.9 eV against a measured 8.9 (Afanas'ev and Stesmans, 2000), and MgO's barriers on GaN are 2.3 eV for holes and 0.1 for electrons, against a measured 1.2 and 2.8 (Supardan and colleagues, 2019)."], "against_photoemission": "This very pair wasn't compared. In the check's HfO₂ on GaN, the barrier for holes is 0.31 eV above the median of 2 series of measurements (whose values span 1.3 eV). Nitrogen moves the valence edge, and this design may miss by another amount.", "quench_ps": 13.8, "partly_crystallised": false, "strongest_bragg_peak_of_the_cations": 0.169, "barriers_ev": {"electrons": 2.093, "holes": -0.258}, "r2scan_gap_at_one_k_point_ev": 1.722, "largest_force_left_ev_angstrom": 0.057, "structure_from_learned_potential": {"lattice_angstrom": [[9.567, 5.524, 0.0], [-9.567, 5.524, 0.0], [0.0, 0.0, 44.69]], "sites_fractional": [["Ga", 0.0092, 0.5099, 0.6298], ["Ga", 0.1642, 0.8399, 0.6287], ["Ga", 0.9933, 0.001, 0.6255], ["Ga", 0.1621, 0.3288, 0.6279], ["Ga", 0.3288, 0.6683, 0.6271], ["Ga", 0.3385, 0.1721, 0.6256], ["Ga", 0.4968, 0.5038, 0.6279], ["Ga", 0.6592, 0.8359, 0.6293], ["Ga", 0.4918, 0.9973, 0.6258], ["Ga", 0.6667, 0.3374, 0.6209], ["Ga", 0.8322, 0.6748, 0.6293], ["Ga", 0.8271, 0.1682, 0.6296], ["N", 0.1667, 0.675, 0.613], ["N", 0.3289, 0.0025, 0.6122], ["N", 0.1668, 0.1665, 0.6131], ["N", 0.3268, 0.4982, 0.614], ["N", 0.4947, 0.8323, 0.6125], ["N", 0.5026, 0.3419, 0.6122], ["N", 0.664, 0.6694, 0.6144], ["N", 0.8263, 0.003, 0.6136], ["N", 0.6623, 0.1676, 0.6131], ["N", 0.8367, 0.506, 0.6156], ["N", 0.9977, 0.8365, 0.6131], ["N", 0.9971, 0.3346, 0.6154], ["Ga", 0.1672, 0.6683, 0.5697], ["Ga", 0.332, 0.9993, 0.5691], ["Ga", 0.1665, 0.1666, 0.5693], ["Ga", 0.3322, 0.4998, 0.5698], ["Ga", 0.4996, 0.8325, 0.5693], ["Ga", 0.4992, 0.3346, 0.5682], ["Ga", 0.6667, 0.6674, 0.5703], ["Ga", 0.8316, 0.0001, 0.5698], ["Ga", 0.6665, 0.1653, 0.5688], ["Ga", 0.8362, 0.5031, 0.5697], ["Ga", 0.0005, 0.8338, 0.5695], ["Ga", 0.9995, 0.3334, 0.5705], ["N", 0.0, 0.5, 0.5554], ["N", 0.1667, 0.8333, 0.5554], ["N", 0.0, 0.0, 0.5554], ["N", 0.1667, 0.3333, 0.5554], ["N", 0.3333, 0.6667, 0.5554], ["N", 0.3333, 0.1667, 0.5554], ["N", 0.5, 0.5, 0.5554], ["N", 0.6667, 0.8333, 0.5554], ["N", 0.5, 0.0, 0.5554], ["N", 0.6667, 0.3333, 0.5554], ["N", 0.8333, 0.6667, 0.5554], ["N", 0.8333, 0.1667, 0.5554], ["Ga", 0.0, 0.5, 0.5116], ["Ga", 0.1667, 0.8333, 0.5116], ["Ga", 0.0, 0.0, 0.5116], ["Ga", 0.1667, 0.3333, 0.5116], ["Ga", 0.3333, 0.6667, 0.5116], ["Ga", 0.3333, 0.1667, 0.5116], ["Ga", 0.5, 0.5, 0.5116], ["Ga", 0.6667, 0.8333, 0.5116], ["Ga", 0.5, 0.0, 0.5116], ["Ga", 0.6667, 0.3333, 0.5116], ["Ga", 0.8333, 0.6667, 0.5116], ["Ga", 0.8333, 0.1667, 0.5116], ["N", 0.1667, 0.6667, 0.4973], ["N", 0.3333, 1.0, 0.4973], ["N", 0.1667, 0.1667, 0.4973], ["N", 0.3333, 0.5, 0.4973], ["N", 0.5, 0.8333, 0.4973], ["N", 0.5, 0.3333, 0.4973], ["N", 0.6667, 0.6667, 0.4973], ["N", 0.8333, 1.0, 0.4973], ["N", 0.6667, 0.1667, 0.4973], ["N", 0.8333, 0.5, 0.4973], ["N", 0.0, 0.8333, 0.4973], ["N", 1.0, 0.3333, 0.4973], ["Ga", 0.1667, 0.6667, 0.4535], ["Ga", 0.3333, 1.0, 0.4535], ["Ga", 0.1667, 0.1667, 0.4535], ["Ga", 0.3333, 0.5, 0.4535], ["Ga", 0.5, 0.8333, 0.4535], ["Ga", 0.5, 0.3333, 0.4535], ["Ga", 0.6667, 0.6667, 0.4535], ["Ga", 0.8333, 1.0, 0.4535], ["Ga", 0.6667, 0.1667, 0.4535], ["Ga", 0.8333, 0.5, 0.4535], ["Ga", 0.0, 0.8333, 0.4535], ["Ga", 1.0, 0.3333, 0.4535], ["N", 0.0, 0.5, 0.4392], ["N", 0.1667, 0.8333, 0.4392], ["N", 0.0, 0.0, 0.4392], ["N", 0.1667, 0.3333, 0.4392], ["N", 0.3333, 0.6667, 0.4392], ["N", 0.3333, 0.1667, 0.4392], ["N", 0.5, 0.5, 0.4392], ["N", 0.6667, 0.8333, 0.4392], ["N", 0.5, 0.0, 0.4392], ["N", 0.6667, 0.3333, 0.4392], ["N", 0.8333, 0.6667, 0.4392], ["N", 0.8333, 0.1667, 0.4392], ["Ga", 0.0, 0.5, 0.3954], ["Ga", 0.1667, 0.8333, 0.3954], ["Ga", 0.0, 0.0, 0.3954], ["Ga", 0.1667, 0.3333, 0.3954], ["Ga", 0.3333, 0.6667, 0.3954], ["Ga", 0.3333, 0.1667, 0.3954], ["Ga", 0.5, 0.5, 0.3954], ["Ga", 0.6667, 0.8333, 0.3954], ["Ga", 0.5, 0.0, 0.3954], ["Ga", 0.6667, 0.3333, 0.3954], ["Ga", 0.8333, 0.6667, 0.3954], ["Ga", 0.8333, 0.1667, 0.3954], ["N", 0.1667, 0.6667, 0.381], ["N", 0.3333, 1.0, 0.381], ["N", 0.1667, 0.1667, 0.381], ["N", 0.3333, 0.5, 0.381], ["N", 0.5, 0.8333, 0.381], ["N", 0.5, 0.3333, 0.381], ["N", 0.6667, 0.6667, 0.381], ["N", 0.8333, 1.0, 0.381], ["N", 0.6667, 0.1667, 0.381], ["N", 0.8333, 0.5, 0.381], ["N", 0.0, 0.8333, 0.381], ["N", 1.0, 0.3333, 0.381], ["H", 0.3333, 1.0, 0.3582], ["H", 0.1667, 0.1667, 0.3582], ["H", 0.3333, 0.5, 0.3582], ["H", 0.5, 0.8333, 0.3582], ["H", 0.6667, 0.6667, 0.3582], ["H", 0.6667, 0.1667, 0.3582], ["H", 0.8333, 0.5, 0.3582], ["H", 0.0, 0.8333, 0.3582], ["H", 1.0, 0.3333, 0.3582], ["Ga", 0.002, 0.492, 0.9991], ["Ga", 0.1639, 0.8292, 0.0028], ["Ga", 0.999, 0.9896, 0.9998], ["Ga", 0.1617, 0.3315, 0.0007], ["Ga", 0.3336, 0.6631, 0.0022], ["Ga", 0.3332, 0.1626, 0.9992], ["Ga", 0.4949, 0.4921, 0.0022], ["Ga", 0.6697, 0.8287, 0.9995], ["Ga", 0.4978, 0.9951, 0.9999], ["Ga", 0.6626, 0.3234, 0.9992], ["Ga", 0.8282, 0.6582, 0.9998], ["Ga", 0.832, 0.1608, 0.0019], ["N", 0.1649, 0.662, 0.0144], ["N", 0.3315, 0.997, 0.0146], ["N", 0.1647, 0.1624, 0.0124], ["N", 0.3286, 0.4944, 0.0156], ["N", 0.5029, 0.8308, 0.0146], ["N", 0.4993, 0.3272, 0.0143], ["N", 0.6638, 0.6599, 0.0145], ["N", 0.8357, 0.9934, 0.0146], ["N", 0.6636, 0.161, 0.0148], ["N", 0.832, 0.4924, 0.0127], ["N", 0.9948, 0.8234, 0.0152], ["N", 0.9972, 0.3272, 0.0157], ["Ga", 0.166, 0.6655, 0.0584], ["Ga", 0.3339, 0.0003, 0.0583], ["Ga", 0.1664, 0.1661, 0.0575], ["Ga", 0.3326, 0.4993, 0.0589], ["Ga", 0.5012, 0.8337, 0.0582], ["Ga", 0.5004, 0.3323, 0.0582], ["Ga", 0.6668, 0.6664, 0.0582], ["Ga", 0.8337, 0.9989, 0.0582], ["Ga", 0.6662, 0.1663, 0.0582], ["Ga", 0.8333, 0.4989, 0.0573], ["Ga", 0.9988, 0.832, 0.0586], ["Ga", 0.9998, 0.3329, 0.0587], ["N", 0.0, 0.5, 0.0724], ["N", 0.1667, 0.8333, 0.0724], ["N", 0.0, 0.0, 0.0724], ["N", 0.1667, 0.3333, 0.0724], ["N", 0.3333, 0.6667, 0.0724], ["N", 0.3333, 0.1667, 0.0724], ["N", 0.5, 0.5, 0.0724], ["N", 0.6667, 0.8333, 0.0724], ["N", 0.5, 0.0, 0.0724], ["N", 0.6667, 0.3333, 0.0724], ["N", 0.8333, 0.6667, 0.0724], ["N", 0.8333, 0.1667, 0.0724], ["Ga", 0.0, 0.5, 0.1162], ["Ga", 0.1667, 0.8333, 0.1162], ["Ga", 0.0, 0.0, 0.1162], ["Ga", 0.1667, 0.3333, 0.1162], ["Ga", 0.3333, 0.6667, 0.1162], ["Ga", 0.3333, 0.1667, 0.1162], ["Ga", 0.5, 0.5, 0.1162], ["Ga", 0.6667, 0.8333, 0.1162], ["Ga", 0.5, 0.0, 0.1162], ["Ga", 0.6667, 0.3333, 0.1162], ["Ga", 0.8333, 0.6667, 0.1162], ["Ga", 0.8333, 0.1667, 0.1162], ["N", 0.1667, 0.6667, 0.1306], ["N", 0.3333, 1.0, 0.1306], ["N", 0.1667, 0.1667, 0.1306], ["N", 0.3333, 0.5, 0.1306], ["N", 0.5, 0.8333, 0.1306], ["N", 0.5, 0.3333, 0.1306], ["N", 0.6667, 0.6667, 0.1306], ["N", 0.8333, 1.0, 0.1306], ["N", 0.6667, 0.1667, 0.1306], ["N", 0.8333, 0.5, 0.1306], ["N", 0.0, 0.8333, 0.1306], ["N", 1.0, 0.3333, 0.1306], ["Ga", 0.1667, 0.6667, 0.1743], ["Ga", 0.3333, 1.0, 0.1743], ["Ga", 0.1667, 0.1667, 0.1743], ["Ga", 0.3333, 0.5, 0.1743], ["Ga", 0.5, 0.8333, 0.1743], ["Ga", 0.5, 0.3333, 0.1743], ["Ga", 0.6667, 0.6667, 0.1743], ["Ga", 0.8333, 1.0, 0.1743], ["Ga", 0.6667, 0.1667, 0.1743], ["Ga", 0.8333, 0.5, 0.1743], ["Ga", 0.0, 0.8333, 0.1743], ["Ga", 1.0, 0.3333, 0.1743], ["N", 0.0, 0.5, 0.1887], ["N", 0.1667, 0.8333, 0.1887], ["N", 0.0, 0.0, 0.1887], ["N", 0.1667, 0.3333, 0.1887], ["N", 0.3333, 0.6667, 0.1887], ["N", 0.3333, 0.1667, 0.1887], ["N", 0.5, 0.5, 0.1887], ["N", 0.6667, 0.8333, 0.1887], ["N", 0.5, 0.0, 0.1887], ["N", 0.6667, 0.3333, 0.1887], ["N", 0.8333, 0.6667, 0.1887], ["N", 0.8333, 0.1667, 0.1887], ["Ga", 0.0, 0.5, 0.2325], ["Ga", 0.1667, 0.8333, 0.2325], ["Ga", 0.0, 0.0, 0.2325], ["Ga", 0.1667, 0.3333, 0.2325], ["Ga", 0.3333, 0.6667, 0.2325], ["Ga", 0.3333, 0.1667, 0.2325], ["Ga", 0.5, 0.5, 0.2325], ["Ga", 0.6667, 0.8333, 0.2325], ["Ga", 0.5, 0.0, 0.2325], ["Ga", 0.6667, 0.3333, 0.2325], ["Ga", 0.8333, 0.6667, 0.2325], ["Ga", 0.8333, 0.1667, 0.2325], ["N", 0.1667, 0.6667, 0.2468], ["N", 0.3333, 1.0, 0.2468], ["N", 0.1667, 0.1667, 0.2468], ["N", 0.3333, 0.5, 0.2468], ["N", 0.5, 0.8333, 0.2468], ["N", 0.5, 0.3333, 0.2468], ["N", 0.6667, 0.6667, 0.2468], ["N", 0.8333, 1.0, 0.2468], ["N", 0.6667, 0.1667, 0.2468], ["N", 0.8333, 0.5, 0.2468], ["N", 0.0, 0.8333, 0.2468], ["N", 1.0, 0.3333, 0.2468], ["H", 0.3333, 1.0, 0.2696], ["H", 0.1667, 0.1667, 0.2696], ["H", 0.3333, 0.5, 0.2696], ["H", 0.5, 0.8333, 0.2696], ["H", 0.6667, 0.6667, 0.2696], ["H", 0.6667, 0.1667, 0.2696], ["H", 0.8333, 0.5, 0.2696], ["H", 0.0, 0.8333, 0.2696], ["H", 1.0, 0.3333, 0.2696], ["Hf", 0.3342, 0.624, 0.8727], ["Hf", 0.1119, 0.7973, 0.8787], ["O", 0.7921, 0.3777, 0.8292], ["N", 0.0261, 0.8086, 0.7853], ["O", 0.1564, 0.2734, 0.67], ["O", 0.3459, 0.179, 0.9574], ["O", 0.4557, 0.4783, 0.9618], ["N", 0.0424, 0.4407, 0.735], ["O", 0.1457, 0.3439, 0.9581], ["O", 0.6538, 0.6446, 0.9071], ["N", 0.9953, 0.4606, 0.9571], ["Hf", 0.4956, 0.648, 0.937], ["O", 0.4951, 0.1956, 0.7889], ["Hf", 0.5713, 0.2289, 0.746], ["N", 0.4927, 0.0485, 0.7212], ["O", 0.3428, 0.673, 0.9606], ["Hf", 0.5178, 0.4646, 0.8772], ["O", 0.7957, 0.1837, 0.6707], ["O", 0.8161, 0.4814, 0.6933], ["O", 0.1616, 0.8385, 0.9601], ["O", 0.3955, 0.4946, 0.849], ["N", 0.6826, 0.822, 0.9566], ["Hf", 0.8116, 0.8549, 0.6979], ["O", 0.3347, 0.4779, 0.7216], ["O", 0.7713, 0.7579, 0.8217], ["Hf", 0.3641, 0.0853, 0.8221], ["O", 0.1346, 0.4386, 0.862], ["B", 0.6573, 0.6828, 0.8011], ["Hf", 0.3578, 0.8567, 0.7469], ["O", 0.7013, 0.9805, 0.8243], ["Hf", 0.2038, 0.3548, 0.8283], ["Hf", 0.4918, 0.6627, 0.6978], ["Hf", 0.9312, 0.422, 0.8613], ["O", 0.9581, 0.5678, 0.7886], ["O", 0.9755, 0.8689, 0.7211], ["Hf", 0.1529, 0.6949, 0.8055], ["O", 0.851, 0.4671, 0.8962], ["O", 0.9232, 0.7851, 0.8579], ["B", 0.7968, 0.6928, 0.8454], ["Hf", 0.8353, 0.4776, 0.9391], ["N", 0.1918, 0.6918, 0.713], ["N", 0.4914, 0.9947, 0.9575], ["O", 0.4662, 0.3094, 0.9071], ["O", 0.9182, 0.9987, 0.7885], ["O", 0.8157, 0.9814, 0.9039], ["O", 0.321, 0.89, 0.7979], ["B", 0.0677, 0.8682, 0.9451], ["O", 0.7192, 0.3885, 0.7713], ["O", 0.4569, 0.2876, 0.7244], ["O", 0.7625, 0.2605, 0.7303], ["O", 0.6599, 0.3162, 0.9559], ["Hf", 0.892, 0.3672, 0.77], ["N", 0.0577, 0.142, 0.8425], ["B", 0.1478, 0.5919, 0.7378], ["O", 0.1674, 0.8606, 0.6705], ["Hf", 0.1023, 0.0025, 0.753], ["Hf", 0.8215, 0.8042, 0.9264], ["O", 0.4722, 0.9917, 0.6663], ["O", 0.3149, 0.6566, 0.6695], ["O", 0.6596, 0.6884, 0.7175], ["Hf", 0.6345, 0.3915, 0.8118], ["O", 0.4671, 0.4921, 0.6692], ["O", 0.2449, 0.96, 0.7368], ["O", 0.6269, 0.1083, 0.9054], ["Hf", 0.4802, 0.1465, 0.9286], ["O", 0.0025, 0.9357, 0.9589], ["O", 0.1823, 0.113, 0.6989], ["N", 0.0137, 0.8129, 0.9162], ["O", 0.003, 0.3182, 0.9157], ["N", 0.6399, 0.8396, 0.6708], ["N", 0.0475, 0.3499, 0.7997], ["N", 0.0543, 0.5444, 0.6714], ["O", 0.8175, 0.1371, 0.9617], ["O", 0.4808, 0.8097, 0.7206], ["O", 0.0508, 0.6354, 0.8482], ["O", 0.8618, 0.7262, 0.6692], ["Hf", 0.3476, 0.3298, 0.697], ["O", 0.9796, 0.0274, 0.6673], ["Hf", 0.3248, 0.8204, 0.934], ["O", 0.818, 0.6383, 0.9573], ["O", 0.6198, 0.551, 0.7955], ["Hf", 0.9899, 0.1662, 0.8878], ["B", 0.1919, 0.6319, 0.6836], ["O", 0.4697, 0.2857, 0.8426], ["Hf", 0.6456, 0.0186, 0.8664], ["N", 0.8471, 0.1982, 0.8609], ["B", 0.0449, 0.3729, 0.9437], ["Hf", 0.7311, 0.9593, 0.7665], ["Hf", 0.196, 0.3913, 0.7592], ["Hf", 0.6287, 0.0029, 0.6968], ["O", 0.2204, 0.7024, 0.896], ["O", 0.5215, 0.7993, 0.8589], ["N", 0.7787, 0.9919, 0.7236], ["Hf", 0.4851, 0.8454, 0.8145], ["O", 0.3909, 0.2004, 0.6658], ["O", 0.1879, 0.9455, 0.8475], ["N", 0.2233, 0.6471, 0.7655], ["O", 0.3245, 0.9749, 0.9087], ["O", 0.1354, 0.1999, 0.7481], ["Hf", 0.8967, 0.1522, 0.8182], ["B", 0.0998, 0.1326, 0.6789], ["Hf", 0.9797, 0.6826, 0.6987], ["O", 0.9287, 0.6369, 0.7417], ["O", 0.3156, 0.4023, 0.7918], ["Hf", 0.8962, 0.364, 0.6971], ["O", 0.5384, 0.9361, 0.7729], ["N", 0.3722, 0.5016, 0.9055], ["Hf", 0.3026, 0.317, 0.9318], ["O", 0.6004, 0.7574, 0.7894], ["O", 0.7955, 0.1588, 0.7795], ["O", 0.7032, 0.557, 0.8526], ["O", 0.4881, 0.8104, 0.9143], ["O", 0.1546, 0.1757, 0.9073], ["B", 0.9607, 0.6754, 0.7704], ["Hf", 0.6707, 0.9972, 0.9379], ["Hf", 0.0192, 0.9379, 0.8202], ["O", 0.2009, 0.0715, 0.7973], ["O", 0.4948, 0.0181, 0.8417], ["O", 0.3021, 0.6716, 0.8281], ["Hf", 0.3324, 0.027, 0.6919]]}, "structure_after_r2scan": {"lattice_angstrom": [[9.567, 5.524, 0.0], [-9.567, 5.524, 0.0], [0.0, 0.0, 44.69]], "sites_fractional": [["Ga", 0.0124, 0.5127, 0.6303], ["Ga", 0.1669, 0.8426, 0.6287], ["Ga", 0.9948, 0.002, 0.6255], ["Ga", 0.1641, 0.3305, 0.6283], ["Ga", 0.3312, 0.6706, 0.6273], ["Ga", 0.3399, 0.1741, 0.6262], ["Ga", 0.4974, 0.5043, 0.6292], ["Ga", 0.6619, 0.8385, 0.6297], ["Ga", 0.4944, 0.9995, 0.6261], ["Ga", 0.6681, 0.3383, 0.6222], ["Ga", 0.8342, 0.6765, 0.6299], ["Ga", 0.8298, 0.1705, 0.6295], ["N", 0.1692, 0.6773, 0.6129], ["N", 0.3317, 0.0052, 0.6122], ["N", 0.1682, 0.1681, 0.613], ["N", 0.3284, 0.4998, 0.6142], ["N", 0.4966, 0.8343, 0.6125], ["N", 0.5046, 0.3439, 0.6125], ["N", 0.6649, 0.6699, 0.6148], ["N", 0.8291, 0.0054, 0.6133], ["N", 0.6646, 0.1695, 0.613], ["N", 0.8385, 0.5073, 0.6158], ["N", 0.9995, 0.838, 0.6129], ["N", 0.9998, 0.337, 0.6152], ["Ga", 0.1675, 0.6686, 0.5699], ["Ga", 0.3324, 0.9997, 0.5694], ["Ga", 0.1668, 0.1669, 0.5695], ["Ga", 0.3325, 0.4999, 0.5702], ["Ga", 0.4998, 0.8329, 0.5696], ["Ga", 0.4997, 0.3351, 0.5688], ["Ga", 0.6665, 0.6673, 0.5709], ["Ga", 0.8318, 0.0003, 0.57], ["Ga", 0.6666, 0.1657, 0.5692], ["Ga", 0.8362, 0.5032, 0.5703], ["Ga", 0.0006, 0.8339, 0.5698], ["Ga", 1.0, 0.3337, 0.5708], ["N", 0.0, 0.5, 0.5554], ["N", 0.1667, 0.8333, 0.5554], ["N", 0.0, 0.0, 0.5554], ["N", 0.1667, 0.3333, 0.5554], ["N", 0.3333, 0.6667, 0.5554], ["N", 0.3333, 0.1667, 0.5554], ["N", 0.5, 0.5, 0.5554], ["N", 0.6667, 0.8333, 0.5554], ["N", 0.5, 0.0, 0.5554], ["N", 0.6667, 0.3333, 0.5554], ["N", 0.8333, 0.6667, 0.5554], ["N", 0.8333, 0.1667, 0.5554], ["Ga", 0.0, 0.5, 0.5116], ["Ga", 0.1667, 0.8333, 0.5116], ["Ga", 0.0, 0.0, 0.5116], ["Ga", 0.1667, 0.3333, 0.5116], ["Ga", 0.3333, 0.6667, 0.5116], ["Ga", 0.3333, 0.1667, 0.5116], ["Ga", 0.5, 0.5, 0.5116], ["Ga", 0.6667, 0.8333, 0.5116], ["Ga", 0.5, 0.0, 0.5116], ["Ga", 0.6667, 0.3333, 0.5116], ["Ga", 0.8333, 0.6667, 0.5116], ["Ga", 0.8333, 0.1667, 0.5116], ["N", 0.1667, 0.6667, 0.4973], ["N", 0.3333, 1.0, 0.4973], ["N", 0.1667, 0.1667, 0.4973], ["N", 0.3333, 0.5, 0.4973], ["N", 0.5, 0.8333, 0.4973], ["N", 0.5, 0.3333, 0.4973], ["N", 0.6667, 0.6667, 0.4973], ["N", 0.8333, 1.0, 0.4973], ["N", 0.6667, 0.1667, 0.4973], ["N", 0.8333, 0.5, 0.4973], ["N", 0.0, 0.8333, 0.4973], ["N", 1.0, 0.3333, 0.4973], ["Ga", 0.1667, 0.6667, 0.4535], ["Ga", 0.3333, 1.0, 0.4535], ["Ga", 0.1667, 0.1667, 0.4535], ["Ga", 0.3333, 0.5, 0.4535], ["Ga", 0.5, 0.8333, 0.4535], ["Ga", 0.5, 0.3333, 0.4535], ["Ga", 0.6667, 0.6667, 0.4535], ["Ga", 0.8333, 1.0, 0.4535], ["Ga", 0.6667, 0.1667, 0.4535], ["Ga", 0.8333, 0.5, 0.4535], ["Ga", 0.0, 0.8333, 0.4535], ["Ga", 1.0, 0.3333, 0.4535], ["N", 0.0, 0.5, 0.4392], ["N", 0.1667, 0.8333, 0.4392], ["N", 0.0, 0.0, 0.4392], ["N", 0.1667, 0.3333, 0.4392], ["N", 0.3333, 0.6667, 0.4392], ["N", 0.3333, 0.1667, 0.4392], ["N", 0.5, 0.5, 0.4392], ["N", 0.6667, 0.8333, 0.4392], ["N", 0.5, 0.0, 0.4392], ["N", 0.6667, 0.3333, 0.4392], ["N", 0.8333, 0.6667, 0.4392], ["N", 0.8333, 0.1667, 0.4392], ["Ga", 0.0, 0.5, 0.3954], ["Ga", 0.1667, 0.8333, 0.3954], ["Ga", 0.0, 0.0, 0.3954], ["Ga", 0.1667, 0.3333, 0.3954], ["Ga", 0.3333, 0.6667, 0.3954], ["Ga", 0.3333, 0.1667, 0.3954], ["Ga", 0.5, 0.5, 0.3954], ["Ga", 0.6667, 0.8333, 0.3954], ["Ga", 0.5, 0.0, 0.3954], ["Ga", 0.6667, 0.3333, 0.3954], ["Ga", 0.8333, 0.6667, 0.3954], ["Ga", 0.8333, 0.1667, 0.3954], ["N", 0.1667, 0.6667, 0.381], ["N", 0.3333, 1.0, 0.381], ["N", 0.1667, 0.1667, 0.381], ["N", 0.3333, 0.5, 0.381], ["N", 0.5, 0.8333, 0.381], ["N", 0.5, 0.3333, 0.381], ["N", 0.6667, 0.6667, 0.381], ["N", 0.8333, 1.0, 0.381], ["N", 0.6667, 0.1667, 0.381], ["N", 0.8333, 0.5, 0.381], ["N", 0.0, 0.8333, 0.381], ["N", 1.0, 0.3333, 0.381], ["H", 0.3333, 1.0, 0.3582], ["H", 0.1667, 0.1667, 0.3582], ["H", 0.3333, 0.5, 0.3582], ["H", 0.5, 0.8333, 0.3582], ["H", 0.6667, 0.6667, 0.3582], ["H", 0.6667, 0.1667, 0.3582], ["H", 0.8333, 0.5, 0.3582], ["H", 0.0, 0.8333, 0.3582], ["H", 1.0, 0.3333, 0.3582], ["Ga", 0.0045, 0.4928, 0.9989], ["Ga", 0.1659, 0.83, 0.0026], ["Ga", 0.0016, 0.9908, 0.9995], ["Ga", 0.1641, 0.3327, 0.0003], ["Ga", 0.3361, 0.6642, 0.0019], ["Ga", 0.3361, 0.164, 0.9988], ["Ga", 0.4969, 0.4932, 0.0021], ["Ga", 0.6723, 0.8302, 0.9988], ["Ga", 0.5003, 0.996, 0.9991], ["Ga", 0.6655, 0.3252, 0.9986], ["Ga", 0.8308, 0.6595, 0.9995], ["Ga", 0.8336, 0.1617, 0.0014], ["N", 0.1674, 0.6632, 0.0144], ["N", 0.3338, 0.9982, 0.0144], ["N", 0.1674, 0.1638, 0.0123], ["N", 0.3305, 0.4954, 0.0156], ["N", 0.5054, 0.832, 0.0145], ["N", 0.5019, 0.3284, 0.0142], ["N", 0.6662, 0.6611, 0.0143], ["N", 0.8384, 0.995, 0.0143], ["N", 0.6657, 0.1624, 0.0146], ["N", 0.8344, 0.4935, 0.0129], ["N", 0.997, 0.8247, 0.0152], ["N", 0.9992, 0.3276, 0.0155], ["Ga", 0.1664, 0.6657, 0.0582], ["Ga", 0.3343, 0.0006, 0.058], ["Ga", 0.1667, 0.1663, 0.0572], ["Ga", 0.3326, 0.4994, 0.0587], ["Ga", 0.5015, 0.834, 0.0578], ["Ga", 0.5007, 0.3324, 0.0579], ["Ga", 0.667, 0.6667, 0.0579], ["Ga", 0.8339, 0.999, 0.0579], ["Ga", 0.6662, 0.1663, 0.0579], ["Ga", 0.8334, 0.4989, 0.0572], ["Ga", 0.999, 0.8321, 0.0585], ["Ga", 0.9999, 0.3328, 0.0585], ["N", 0.0, 0.5, 0.0724], ["N", 0.1667, 0.8333, 0.0724], ["N", 0.0, 0.0, 0.0724], ["N", 0.1667, 0.3333, 0.0724], ["N", 0.3333, 0.6667, 0.0724], ["N", 0.3333, 0.1667, 0.0724], ["N", 0.5, 0.5, 0.0724], ["N", 0.6667, 0.8333, 0.0724], ["N", 0.5, 0.0, 0.0724], ["N", 0.6667, 0.3333, 0.0724], ["N", 0.8333, 0.6667, 0.0724], ["N", 0.8333, 0.1667, 0.0724], ["Ga", 0.0, 0.5, 0.1162], ["Ga", 0.1667, 0.8333, 0.1162], ["Ga", 0.0, 0.0, 0.1162], ["Ga", 0.1667, 0.3333, 0.1162], ["Ga", 0.3333, 0.6667, 0.1162], ["Ga", 0.3333, 0.1667, 0.1162], ["Ga", 0.5, 0.5, 0.1162], ["Ga", 0.6667, 0.8333, 0.1162], ["Ga", 0.5, 0.0, 0.1162], ["Ga", 0.6667, 0.3333, 0.1162], ["Ga", 0.8333, 0.6667, 0.1162], ["Ga", 0.8333, 0.1667, 0.1162], ["N", 0.1667, 0.6667, 0.1306], ["N", 0.3333, 1.0, 0.1306], ["N", 0.1667, 0.1667, 0.1306], ["N", 0.3333, 0.5, 0.1306], ["N", 0.5, 0.8333, 0.1306], ["N", 0.5, 0.3333, 0.1306], ["N", 0.6667, 0.6667, 0.1306], ["N", 0.8333, 1.0, 0.1306], ["N", 0.6667, 0.1667, 0.1306], ["N", 0.8333, 0.5, 0.1306], ["N", 0.0, 0.8333, 0.1306], ["N", 1.0, 0.3333, 0.1306], ["Ga", 0.1667, 0.6667, 0.1743], ["Ga", 0.3333, 1.0, 0.1743], ["Ga", 0.1667, 0.1667, 0.1743], ["Ga", 0.3333, 0.5, 0.1743], ["Ga", 0.5, 0.8333, 0.1743], ["Ga", 0.5, 0.3333, 0.1743], ["Ga", 0.6667, 0.6667, 0.1743], ["Ga", 0.8333, 1.0, 0.1743], ["Ga", 0.6667, 0.1667, 0.1743], ["Ga", 0.8333, 0.5, 0.1743], ["Ga", 0.0, 0.8333, 0.1743], ["Ga", 1.0, 0.3333, 0.1743], ["N", 0.0, 0.5, 0.1887], ["N", 0.1667, 0.8333, 0.1887], ["N", 0.0, 0.0, 0.1887], ["N", 0.1667, 0.3333, 0.1887], ["N", 0.3333, 0.6667, 0.1887], ["N", 0.3333, 0.1667, 0.1887], ["N", 0.5, 0.5, 0.1887], ["N", 0.6667, 0.8333, 0.1887], ["N", 0.5, 0.0, 0.1887], ["N", 0.6667, 0.3333, 0.1887], ["N", 0.8333, 0.6667, 0.1887], ["N", 0.8333, 0.1667, 0.1887], ["Ga", 0.0, 0.5, 0.2325], ["Ga", 0.1667, 0.8333, 0.2325], ["Ga", 0.0, 0.0, 0.2325], ["Ga", 0.1667, 0.3333, 0.2325], ["Ga", 0.3333, 0.6667, 0.2325], ["Ga", 0.3333, 0.1667, 0.2325], ["Ga", 0.5, 0.5, 0.2325], ["Ga", 0.6667, 0.8333, 0.2325], ["Ga", 0.5, 0.0, 0.2325], ["Ga", 0.6667, 0.3333, 0.2325], ["Ga", 0.8333, 0.6667, 0.2325], ["Ga", 0.8333, 0.1667, 0.2325], ["N", 0.1667, 0.6667, 0.2468], ["N", 0.3333, 1.0, 0.2468], ["N", 0.1667, 0.1667, 0.2468], ["N", 0.3333, 0.5, 0.2468], ["N", 0.5, 0.8333, 0.2468], ["N", 0.5, 0.3333, 0.2468], ["N", 0.6667, 0.6667, 0.2468], ["N", 0.8333, 1.0, 0.2468], ["N", 0.6667, 0.1667, 0.2468], ["N", 0.8333, 0.5, 0.2468], ["N", 0.0, 0.8333, 0.2468], ["N", 1.0, 0.3333, 0.2468], ["H", 0.3333, 1.0, 0.2696], ["H", 0.1667, 0.1667, 0.2696], ["H", 0.3333, 0.5, 0.2696], ["H", 0.5, 0.8333, 0.2696], ["H", 0.6667, 0.6667, 0.2696], ["H", 0.6667, 0.1667, 0.2696], ["H", 0.8333, 0.5, 0.2696], ["H", 0.0, 0.8333, 0.2696], ["H", 1.0, 0.3333, 0.2696], ["Hf", 0.3521, 0.6411, 0.8726], ["Hf", 0.1243, 0.8109, 0.8785], ["O", 0.8072, 0.3891, 0.8284], ["N", 0.0392, 0.8199, 0.7852], ["O", 0.1561, 0.2757, 0.67], ["O", 0.3524, 0.1812, 0.9572], ["O", 0.4609, 0.4815, 0.9618], ["N", 0.0516, 0.4523, 0.7347], ["O", 0.1525, 0.3473, 0.958], ["O", 0.6635, 0.6496, 0.9067], ["N", 0.0005, 0.4631, 0.9569], ["Hf", 0.5021, 0.6503, 0.9367], ["O", 0.5075, 0.21, 0.788], ["Hf", 0.5829, 0.2428, 0.7451], ["N", 0.5003, 0.0591, 0.7212], ["O", 0.3474, 0.6753, 0.9606], ["Hf", 0.5299, 0.4726, 0.8766], ["O", 0.8025, 0.1919, 0.6701], ["O", 0.8233, 0.4882, 0.6935], ["O", 0.1655, 0.8381, 0.9602], ["O", 0.415, 0.5149, 0.8489], ["N", 0.6888, 0.826, 0.956], ["Hf", 0.8171, 0.8601, 0.6984], ["O", 0.3455, 0.4951, 0.7222], ["O", 0.7873, 0.773, 0.8213], ["Hf", 0.3761, 0.0995, 0.8208], ["O", 0.1506, 0.4555, 0.8616], ["B", 0.6734, 0.697, 0.8008], ["Hf", 0.3673, 0.8691, 0.747], ["O", 0.7164, 0.9953, 0.8229], ["Hf", 0.2203, 0.3704, 0.8286], ["Hf", 0.4975, 0.6709, 0.698], ["Hf", 0.9465, 0.4358, 0.8611], ["O", 0.9722, 0.5802, 0.7889], ["O", 0.9822, 0.8766, 0.7214], ["Hf", 0.166, 0.7088, 0.8055], ["O", 0.8584, 0.4721, 0.896], ["O", 0.9357, 0.798, 0.8583], ["B", 0.8107, 0.7061, 0.8451], ["Hf", 0.8417, 0.482, 0.9387], ["N", 0.1993, 0.7031, 0.7126], ["N", 0.4965, 0.9953, 0.9566], ["O", 0.4751, 0.313, 0.9065], ["O", 0.9376, 0.0137, 0.7864], ["O", 0.8261, 0.9877, 0.9036], ["O", 0.3341, 0.9032, 0.7966], ["B", 0.0731, 0.8707, 0.9452], ["O", 0.7318, 0.4016, 0.7707], ["O", 0.4646, 0.2942, 0.7227], ["O", 0.771, 0.2671, 0.7298], ["O", 0.6665, 0.3202, 0.9557], ["Hf", 0.9042, 0.3804, 0.7699], ["N", 0.0725, 0.1565, 0.8421], ["B", 0.157, 0.6036, 0.7376], ["O", 0.1737, 0.868, 0.6699], ["Hf", 0.1129, 0.0194, 0.7519], ["Hf", 0.8303, 0.8117, 0.9253], ["O", 0.4792, 0.0016, 0.6663], ["O", 0.3225, 0.6671, 0.6691], ["O", 0.6648, 0.6941, 0.7173], ["Hf", 0.6501, 0.4054, 0.8112], ["O", 0.4626, 0.4936, 0.67], ["O", 0.2528, 0.9717, 0.7366], ["O", 0.6307, 0.1108, 0.9047], ["Hf", 0.4838, 0.148, 0.9277], ["O", 0.0086, 0.9392, 0.9589], ["O", 0.1821, 0.1135, 0.6985], ["N", 0.0217, 0.8194, 0.9161], ["O", 0.0164, 0.3276, 0.915], ["N", 0.6477, 0.8476, 0.6708], ["N", 0.0632, 0.3641, 0.7995], ["N", 0.0619, 0.5514, 0.6714], ["O", 0.8186, 0.1401, 0.9612], ["O", 0.4878, 0.8204, 0.7199], ["O", 0.0626, 0.6484, 0.8479], ["O", 0.8681, 0.7318, 0.6691], ["Hf", 0.3408, 0.3334, 0.6998], ["O", 0.9816, 0.03, 0.6667], ["Hf", 0.3263, 0.8191, 0.9338], ["O", 0.8266, 0.6423, 0.9575], ["O", 0.6389, 0.5665, 0.7945], ["Hf", 0.0004, 0.1732, 0.8873], ["B", 0.1995, 0.6419, 0.6835], ["O", 0.4824, 0.2999, 0.8419], ["Hf", 0.6594, 0.036, 0.8645], ["N", 0.8618, 0.2112, 0.8604], ["B", 0.0535, 0.3782, 0.9434], ["Hf", 0.7464, 0.9735, 0.7664], ["Hf", 0.2132, 0.4146, 0.7599], ["Hf", 0.6361, 0.0129, 0.6974], ["O", 0.2261, 0.709, 0.8956], ["O", 0.5374, 0.8188, 0.8585], ["N", 0.7885, 0.0019, 0.7232], ["Hf", 0.499, 0.8595, 0.8136], ["O", 0.389, 0.2058, 0.6659], ["O", 0.2017, 0.9566, 0.8463], ["N", 0.2351, 0.6567, 0.7653], ["O", 0.3273, 0.9771, 0.9083], ["O", 0.1697, 0.2291, 0.7445], ["Hf", 0.9132, 0.167, 0.8178], ["B", 0.1013, 0.1349, 0.6786], ["Hf", 0.9868, 0.6903, 0.6994], ["O", 0.9379, 0.6463, 0.7421], ["O", 0.3316, 0.4204, 0.7921], ["Hf", 0.9048, 0.3716, 0.6971], ["O", 0.5514, 0.9461, 0.772], ["N", 0.3818, 0.5042, 0.9049], ["Hf", 0.3114, 0.3212, 0.931], ["O", 0.6147, 0.7699, 0.7893], ["O", 0.812, 0.1726, 0.7788], ["O", 0.717, 0.5697, 0.8517], ["O", 0.4864, 0.8046, 0.9135], ["O", 0.1634, 0.1793, 0.9069], ["B", 0.9725, 0.6867, 0.7707], ["Hf", 0.6768, 0.0005, 0.9368], ["Hf", 0.0331, 0.9486, 0.8191], ["O", 0.2131, 0.0853, 0.7958], ["O", 0.5103, 0.0358, 0.8397], ["O", 0.3171, 0.6881, 0.8282], ["Hf", 0.3384, 0.0353, 0.6919]]}, "definitions": "The barrier for holes is the channel's valence edge less the insulator's, and that for electrons is the insulator's conduction edge less the channel's. By our own rule, the glass's valence edge passes over one filled level for every 20 anions, which in oxides usually puts it 0.2 to 0.7 eV under the highest, and with nitrogen can put it further. Its conduction edge passes over up to as many empty levels that are spread over fewer than ten atoms.", "run_times": ["r²SCAN and HSE06 on the channel's crystal (4 atoms): 11 s on 16 vCPUs (Intel Xeon).", "melt, quench and vibrations of the glass with PET-MAD, 6 runs (109 atoms): 2,506 to 2,654 s each on 4 vCPUs (AMD EPYC).", "r²SCAN relaxation of the glass in the DFT code, 6 runs (109 atoms): 386 to 775 s each on 16 vCPUs (Intel Xeon).", "levels of the glass in the DFT code, once with HSE06 and twice with dielectric-dependent PBE0, 6 runs (109 atoms): 674 to 2,979 s each on 16 vCPUs (Intel Xeon).", "melt and quench of the insulator on the channel with PET-MAD, 10 runs (288 atoms): 942 to 2,971 s each on 16 vCPUs (AMD EPYC, Intel Xeon).", "r²SCAN relaxation of the stack in the DFT code, 10 runs (378 atoms): 438 to 1,867 s each on 16 vCPUs (AMD EPYC, Intel Xeon)."]}